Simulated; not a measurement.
{"formula": "Cs2Ce(PO4)2", "space_group": "P-3m1", "property": "spin–orbit splittings at the band edges", "method": {"name": "r²SCAN with spin–orbit coupling", "program": "dft", "known_error": "In our tests on 11 semiconductors with no atom heavier than tellurium, r²SCAN's split-off energies were typically 5% under the measured ones (in Carrier and Wei, arXiv:cond-mat/0403409), while its gaps are usually too narrow, and its spin splittings have had only one test against measurement (Sakano et al., arXiv:1205.3005)."}, "notes": ["The bands, and so the gap, were made self-consistent with spin–orbit coupling, with no atom moved.", "The crystal has an inversion, which with time reversal keeps every level twofold, so no band's spins are split.", "The remaining notes are on the crystal's structure and ground state.", "The gap in r²SCAN is typically 20 to 30% too narrow, by our tests."], "caution": "Some of these results are doubtful; see the notes after them.", "structure": {"cell": {"a": 5.683, "c": 9.469}, "sites": [["Cs", "2d", "1/3", "2/3", 0.3341], ["Ce", "1a", 0, 0, 0], ["P", "2d", "1/3", "2/3", 0.8058], ["O", "2d", "1/3", "2/3", 0.6464], ["O", "6i", 0.1857, 0.8143, 0.8631]], "relaxed_in": "r²SCAN", "starting_structure": "a guess, made by putting other elements into another crystal's structure, and relaxing or resizing it with learned potentials"}, "values": {"r²SCAN_gap_without_the_coupling_eV": 1.74, "r²SCAN_gap_with_the_coupling_eV": 1.65, "valence_top_at": "A", "conduction_bottom_at": "M", "valence_spin_splitting_meV": 0, "valence_spin_splitting_coefficient_α_eV_Å": 0, "conduction_spin_splitting_meV": 0, "conduction_spin_splitting_coefficient_α_eV_Å": 0}, "ground_state": {"method": "r²SCAN", "program": "dft", "energy_above_hull_meV_per_atom": 0, "magnetic_order": "none"}, "notes_on_the_results": {"notes": ["Without the coupling, the conduction edge at A has three levels within 164 meV. With it, the second pair of levels there lies 228 meV higher than the first, and the third 281 meV higher. The closest fit to one threefold level has a split-off energy of 201 meV. That doesn't count as a value, since they may be unrelated f levels of Ce.", "Without the coupling, the valence edge isn't a threefold level that lies clear of the other bands, so it gets no split-off energy."]}, "run_times": {"this_property": ["r²SCAN+SOC single point with band energies (13 atoms, 48 k-points, with a search for the band edges over many further k-points): 6 s on 16 vCPUs (AMD EPYC)."]}}